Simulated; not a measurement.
{"formula": "C7H7CaNO6", "space_group": "C2/c", "property": "relaxed structure and formation energy", "method": {"name": "r²SCAN+rVV10", "program": "dft", "known_error": "On molecular and organic crystals with hydrogen in our tests, none with a Hubbard U, it put 14 formation energies 0.1 eV per atom below their measured enthalpies, and made volumes 5% too small, on average. Its competing phases and elements may have used one too. Put on one zero, their energies agreed within 0.13 meV per atom in nine of ten, but about one magnetic run in fifty ended in another state."}, "notes": ["The hull is built from a list of measured and predicted phases of these elements, in the same method. Most of those were relaxed by a learned potential and then loosely by DFT, which in a few left the potential's cell as it was.", "The formation energy leaves out zero-point energy, which matters with so much hydrogen.", "An organic compound can lie far above the hull and still keep, since its bonds change only over high barriers.", "The groups are judged by their atoms' distances, and leave out bonds to metals.", "A label such as C1 counts that element's sites, in the structure's order.", "The formation energy is relative to fcc Ca, graphite, O₂ molecules, N₂ molecules and H₂ molecules.", "Our list of phases has no other structure of this formula, so none was compared.", "The gap in r²SCAN+rVV10 is typically 20 to 30% too narrow, by our tests."], "structure": {"cell": {"a": 10.224, "b": 12.604, "c": 7.235, "beta": 107.01}, "sites": [["Ca", "4e", 0, 0.1556, 0.25], ["C", "4e", 0, 0.5749, 0.25], ["C", "8f", 0.1075, 0.4084, 0.2322], ["C", "8f", 0.1146, 0.4813, 0.7382], ["C", "8f", 0.2446, 0.4286, 0.7324], ["O", "8f", 0.0657, 0.1745, 0.5824], ["O", "8f", 0.1553, 0.0128, 0.2698], ["O", "8f", 0.248, 0.1713, 0.2683], ["N", "4e", 0, 0.3537, 0.25], ["H", "4e", 0, 0.661, 0.25], ["H", "8f", 0.0951, 0.1115, 0.6629], ["H", "8f", 0.1281, 0.2321, 0.6432], ["H", "8f", 0.1913, 0.3622, 0.2118]], "relaxed_in": "r²SCAN+rVV10", "before_relaxation": {"source": "a measured one from the Crystallography Open Database", "space_group": "Cc", "cell": {"a": 10.253, "b": 12.676, "c": 7.529, "beta": 106.32}, "sites": [["Ca", "4a", 0, 0.1581, 0], ["C", "4a", 0.0005, 0.424, 0.4944], ["C", "4a", 0.109, 0.4121, 0.9885], ["C", "4a", 0.1142, 0.4797, 0.4903], ["C", "4a", 0.2459, 0.4243, 0.4884], ["C", "4a", 0.255, 0.072, 0.0119], ["C", "4a", 0.385, 0.0199, 0.0068], ["C", "4a", 0.3926, 0.0905, 0.5136], ["O", "4a", 0.0621, 0.1743, 0.3212], ["O", "4a", 0.153, 0.0173, 0.0014], ["O", "4a", 0.2491, 0.3283, 0.477], ["O", "4a", 0.2502, 0.1719, 0.0236], ["O", "4a", 0.3466, 0.4849, 0.4969], ["O", "4a", 0.4408, 0.3266, 0.1782], ["N", "4a", 0.4983, 0.1444, 0.5019], ["H", "4a", 0.09, 0.1067, 0.3518], ["H", "4a", 0.1235, 0.223, 0.396], ["H", "4a", 0.1847, 0.3751, 0.9775], ["H", "4a", 0.3177, 0.1275, 0.5272], ["H", "4a", 0.3986, 0.2681, 0.1771], ["H", "4a", 0.4099, 0.3819, 0.097], ["H", "4a", 0.4997, 0.1493, 0.9891]]}}, "values": {"formation_energy_eV_per_atom": -0.892, "energy_above_hull_meV_per_atom": 149, "cohesive_energy_eV_per_atom": 5.18, "band_gap_eV": 3.88, "gap_is_direct": false, "least_direct_gap_eV": 3.94, "density_g_per_cm3": 1.8, "volume_Å3_per_atom": 10.13, "magnetic_order": "none", "covalent_groups_of_non_metals_per_formula_unit": {"C7H3NO4": 1, "H2O": 2}, "dimensions_of_bonding": 2, "is_polar": false, "nearest_neighbours_Å": {"O–H": 0.98, "C–H": 1.08, "C–O": 1.26, "C–N": 1.33, "C–C": 1.39, "Ca–O": 2.31}, "neighbours": {"Ca": "6 O (2 at 2.31, 2 at 2.38 and 2 at 2.51 Å) and 1 N at 2.50 Å [distorted CaO₆N pentagonal bipyramid]", "C1": "1 H at 1.08 Å and 2 C at 1.39 Å (C–C–C 119°)", "C2": "1 H at 1.08 Å, 1 N at 1.33 Å and 1 C at 1.39 Å (N–C–C 123°)", "C3": "3 C (2 at 1.39 and 1 at 1.50 Å)", "C4": "2 O at 1.26 and 1.27 Å (122° apart) and 1 C at 1.50 Å", "O1": "2 H at 0.98 Å (107° apart) and 1 Ca at 2.31 Å", "O2 and O3": "1 C at 1.26 to 1.27 Å and 1 Ca at 2.38 to 2.51 Å", "N": "2 C at 1.33 Å (118° apart) and 1 Ca at 2.50 Å", "H1 and H4": "1 C at 1.08 Å", "H2": "1 O at 0.98 Å, facing 1 O at 1.77 Å (O–H···O 169°)", "H3": "1 O at 0.98 Å, facing 1 O at 1.74 Å (O–H···O 172°)"}, "shortest_distances_of_other_pairs_Å": {"Ca–C": 2.79}, "lowest_mixture_of_other_formulas": [{"formula": "(NH4)2CO3·H2O", "space_group": "Pnma", "share_of_atoms": 0.386, "formation_energy_eV_per_atom": -0.855, "structure_is_from": "OQMD"}, {"formula": "C", "share_of_atoms": 0.25}, {"formula": "CaCO3", "space_group": "Pnma", "share_of_atoms": 0.189, "formation_energy_eV_per_atom": -2.484, "structure_is_from": "the Materials Project"}, {"formula": "CaCO3·6H2O", "space_group": "C2/c", "share_of_atoms": 0.174, "formation_energy_eV_per_atom": -1.38, "structure_is_from": "the Materials Project"}], "energy_above_that_mixture_meV_per_atom": 149}, "measured": ["The calculation began from the structure of COD 4506025 (Plonka et al., Crystal Growth & Design, 2012, doi:10.1021/cg300093h)."], "notes_on_the_results": {"notes": ["DFT reaches this structure both by itself and after a learned potential has taken the relaxation's first steps. No distortion of lower symmetry was looked for, except any that an order of spins or orbitals brings, so the crystal may be unstable against one.", "Its volume ends 5% smaller than in the measured structure from which it began. The calculation leaves out thermal and zero-point expansion.", "The crystal's relaxation began in space group Cc with 44 atoms in the primitive cell, and ended within 0.03 Å of the higher symmetry of space group C2/c.", "The strongest bonds, judged by their lengths, form layers, and the shortest contact between those is O–H at 1.74 Å. Between atoms other than H it is O–O at 2.72 Å.", "No moments survive from a start with parallel spins.", "The band gap is indirect, from the zone-boundary point k = (0.5, 0.5, 0) to a point near k = (0.67, 0, −0.52). The least direct gap lies at the zone-boundary point k = (0.5, 0.5, −0.5). Here k is in the reciprocal axes of the conventional cell."]}, "run_times": {"relaxation_and_ground_state": ["The learned potential PET-MAD, first guess at the structure, which DFT may not use (44 atoms): 30 s on 4 vCPUs (Intel Xeon).", "r²SCAN+rVV10 single point, 2 runs (44 atoms, 3×3×3 k-mesh, spin-polarised): 17 s each on 16 vCPUs (AMD EPYC).", "r²SCAN+rVV10 relaxation, 5 runs (44 atoms): from 11 s (18 k-points, 3 steps) to 33 s (3×3×3 k-mesh, 12 steps) on 16 vCPUs (AMD EPYC), summing to 1.8 min.", "r²SCAN+rVV10 single point with band energies, 3 runs (44 atoms, 24 k-points): from 14 s (bands at 10 k-points) to 31 s (bands at 61 k-points) on 16 vCPUs (AMD EPYC), summing to 76 s.", "Together these used 60 vCPU-minutes."]}}